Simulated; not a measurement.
{"formula": "CaCuScTe2S", "space_group": "Cmcm", "property": "effective masses", "method": {"name": "r²SCAN without spin–orbit coupling or phonons, as the bare bands' conductivity masses, averaged over each edge's carriers at 300 K", "program": "The DFT code and BoltzTraP2 26.3.1", "known_error": "In our tests against HSE06 with spin–orbit coupling, r²SCAN's mean masses were 8% off for the electrons of 12 semiconductors and 13% off for the holes of nine, which were mostly too light."}, "notes": ["A carrier's mass is the harmonic mean over directions.", "The distance to the next band is the least at one k-point, among the states within 0.1 eV of the edge.", "Spin–orbit coupling on its heavy atoms can change the masses markedly.", "Coordinates of k are in the reciprocal axes of the conventional cell.", "The remaining notes are on the crystal's structure and ground state.", "r²SCAN puts Cu's and Ag's filled d levels too high, so such a compound's gap is typically 0.6 to 1.1 eV too narrow, and can close.", "With spin–orbit coupling a gap in r²SCAN is usually too narrow, so it needn't be nearer the real one than the gap without."], "structure": {"cell": {"a": 4.045, "b": 13.871, "c": 10.107}, "sites": [["Ca", "4c", 0, 0.2793, 0.25], ["Cu", "4c", 0, 0.5159, 0.25], ["Sc", "4a", 0, 0, 0], ["Te", "8f", 0, 0.3557, 0.5614], ["S", "4c", 0, 0.9307, 0.25]], "relaxed_in": "r²SCAN", "starting_structure": "a calculated one from the Open Quantum Materials Database"}, "values": {"electron_mass_mₑ": 0.57, "electron_masses_by_direction_mₑ": {"along a": 0.37, "along b": 0.66, "along c": 0.96}, "electron_density_of_states_mass_mₑ": 0.59, "effective_density_of_conduction_states_at_300_K_per_cm3": 1.1e+19, "conduction_bottom_at": "zone-boundary point k = (0, 1, 0)", "distance_to_the_next_conduction_band_eV": 0.33, "hole_mass_mₑ": 0.42, "hole_masses_by_direction_mₑ": {"along a": 0.2, "along b": 0.55, "along c": 3.0}, "hole_density_of_states_mass_mₑ": 0.66, "effective_density_of_valence_states_at_300_K_per_cm3": 1.3e+19, "valence_top_at": "Γ", "distance_to_the_next_valence_band_eV": 0.02}, "ground_state": {"method": "r²SCAN", "program": "dft", "energy_above_hull_meV_per_atom": 70, "magnetic_order": "none"}, "run_times": {"this_property": ["r²SCAN single point with band energies, 6 runs (12 atoms, 96 k-points): from 11 s (bands at 48 k-points) to 33 s (bands at 320 k-points) on 16 vCPUs (AMD EPYC), summing to 1.8 min.", "BoltzTraP2, band interpolation and Boltzmann transport (12 atoms, 6 bands, 632 irreducible k-points): 18 s on 4 vCPUs (AMD EPYC).", "Together these used 31 vCPU-minutes."]}}